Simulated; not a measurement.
{"formula": "La3CoWO6S3", "space_group": "P6_3/m", "property": "point defect", "of": {"defect": "Mg on La's site"}, "method": {"name": "HSE06 supercell at one k-point, with the atoms held where r²SCAN left them after a search in PBEsol, and corrected for its size", "program": "VASP 6.6.1, with our DFT code for the band gap and the permittivities, and pydefect 0.10.1 for the correction", "known_error": "Only two deep acceptors' levels were checked, which were 0.06 and 0.13 eV deeper than measured; it binds localised holes less deeply than our study in r²SCAN, by up to 2 eV in the widest gaps."}, "notes": ["Charges from +1 to −1 were calculated, in a supercell of 84 atoms whose images lie 10.9 Å apart. There, at one mean-value k-point, away from Γ, VASP relaxed nine defect structures with PBEsol, and then, with r²SCAN, the best at each charge that the defect held. A relaxation stops, often at its first step in the second functional, once it is predicted to gain under 4 meV more in the first or 8 meV in the second, and that gain is counted. One that runs out of steps may have up to 50 meV left. The size correction (after Kumagai and Oba) uses a static permittivity of 22 to 25 by axis.", "VASP then ran HSE06 on four of the defect's structures and on the perfect cell, with the atoms held. Those are the states that were stable in r²SCAN or might become so, and the hybrid hasn't tested any other charge. The valence-band top is the perfect cell's highest level, moved by r²SCAN's step from its k-point to the true top, and the gap of 2.0 eV is HSE06's by our DFT code. These values leave out spin–orbit coupling, which hardly changes the ground state's gap.", "HSE06 may make the gap of a non-magnetic compound of Co far too wide, as it does pyrite's by over 1 eV, so levels may lie nearer one edge or both than is given.", "The remaining notes are on the crystal's structure and ground state.", "The gap in r²SCAN is typically 20 to 30% too narrow, by our tests."], "caution": "Some of these results are doubtful; see the notes after them.", "values": {"host_band_gap_eV": 1.98}, "structure": {"cell": {"a": 9.385, "c": 5.539}, "sites": [["La", "6h", 0.4055, 0.09, 0.25], ["Co", "2b", 0, 0, 0], ["W", "2c", "1/3", "2/3", 0.25], ["O", "12i", 0.1626, 0.5265, 0.0259], ["S", "6h", 0.0441, 0.8318, 0.25]], "relaxed_in": "r²SCAN", "starting_structure": "a calculated one from the Alexandria database"}, "ground_state": {"method": "r²SCAN", "program": "our DFT code", "energy_above_hull_meV_per_atom": 0, "magnetic_order": "none"}, "notes_on_the_results": {"notes": ["As the Fermi level rises through the gap, the defect's charge seems to go from +1 to 0, then −1. (+1/0) isn't settled: at a charge of 0, the study in r²SCAN, with self-interaction taken out, traps its hole, and the hybrid binds it less than that study does, and by under 0.6 eV if at all, on a structure from that study. The charge of +1 may not be stable at all, since the state at a charge of 0 may lie lower. (0/−1) isn't settled: at a charge of 0, the study in r²SCAN, with self-interaction taken out, traps its hole, and the hybrid binds it less than that study does, and by under 0.6 eV if at all, on a structure from that study.", "Counting from the valence-band top, the study from r²SCAN's energies, in the same gap, has (0/−1) at 0.60 eV. That study's energy at a charge of 0 isn't plain r²SCAN's, whose self-interaction tends to spread a carrier. The trapped hole's energy is taken from its orbital, as calculated in the same structure without that carrier.", "At a charge of −1, it has 4 O at 2.05 Å and 1 S at 3.20 Å, where La had 6 O at 2.45 to 2.70 Å and 4 S at 2.97 to 3.22 Å (of which 2 O are now 3.39 Å away and 3 S are now 3.58 to 3.65 Å away), and lies 0.8 Å off the site. At a charge of +1, it has 4 O at 2.09 Å and 1 S at 2.83 Å, where La had 6 O at 2.45 to 2.70 Å and 4 S at 2.97 to 3.22 Å (of which 2 O are now 3.31 to 3.35 Å away and 3 S are now 3.34 to 3.50 Å away), and lies 0.7 Å off the site, and one S atom has moved 0.8 Å towards the defect's site.", "At a charge of +1 a carrier has a wide orbital, which in so small a cell gains up to 0.10 eV too much by exchange with itself, so it may be bound that much less. With self-interaction taken out, the study in r²SCAN traps a hole 0.60 eV from the valence-band top, at a charge of 0. Methods can differ by half an eV or more on such a carrier, even on one structure.", "These further numbers aren't settled. A state at a charge of 0 isn't counted, since a carrier is bound less than in r²SCAN with its self-interaction taken out. If it is counted, then by HSE06's own states, at +1, 0 and −1, (+1/0) lies 0.06 eV above the valence-band top, and (0/−1) lies 0.22 eV above the valence-band top. The energy of so spread a hole depends on the cell. At its one k-point, the perfect crystal's highest filled level lies 0.01 eV below the valence-band top, and the hole gains up to 0.10 eV by exchange with itself.", "This Mg has no valence electron left to give once the defect's charge is −1, so at +1 the further holes are on the host's atoms. Only the nearest neighbours are listed, so longer bonds may be left out. The host's Co may turn high-spin beside a defect, which wasn't sought, so lower states may have been missed.", "No starting structure put a second hole into the first one's distortion, so a state with two may lie lower than any here, which would deepen its level or add one."]}, "run_times": {"this_property": ["Our DFT code, HSE06 single point with band energies (28 atoms, 45 k-points, bands at 3 k-points): 6.4 min on 16 vCPUs (AMD EPYC).", "Our DFT code, r²SCAN single point with band energies (28 atoms, 54 k-points, bands at 4 k-points): 25 s on 4 vCPUs (AMD EPYC).", "Our DFT code, r²SCAN DFPT Γ-point phonons, permittivity and Born charges with their ground state (28 atoms, 96 k-points, further k-points of its own for the field's response): 2.5 min on 16 vCPUs (AMD EPYC).", "pydefect, finite-size charge corrections, 18 runs: 2 to 4 s each on 4 vCPUs, summing to 45 s.", "Its runs, timed or not, include those on the perfect crystal, and the semilocal search for the defect's structures."]}}